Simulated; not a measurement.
{"material": "ZnS₀.₃₇₅Se₀.₆₂₅/GaAs₀.₇₅P₀.₂₅ on GaAs(110)", "family": "junctions between semiconductors of different families", "design": {"substrate": "GaAs", "face": "110", "first": "ZnS0.375Se0.625", "second": "GaAs0.75P0.25"}, "junction": "ZnS₀.₃₇₅Se₀.₆₂₅/GaAs₀.₇₅P₀.₂₅ on GaAs(110)", "substrate": "GaAs", "face": "110", "method": "VASP. Each layer is strained to the substrate's lattice and relaxed in r²SCAN+rVV10. Its band edges are HSE06's, plus the shift that spin–orbit coupling gives the valence edge in r²SCAN. A superlattice of the two, relaxed in r²SCAN, lines them up. An alloy's conduction edge is the centre of its lowest unfolded valley. Its valence edge comes from the centre of its cell's three top levels, split again by the standard three-band formula, with its parents' calculated splitting under this strain and the cell's own strength of spin–orbit coupling.", "check_against_measurements": {"summary": "Against 14 measured junctions between families, the barrier for holes missed by 0.38 eV on average and by up to 0.75. Ten have germanium or its tin alloy as one side, six of them from one laboratory, and all ten steps came out too large in size. Only two join a III–V to a II–VI, and both came out about 0.2 eV too small. The other two, with silicon and copper chloride, came out 0.6 eV too small, and silicon-rich layers were left out of these rules after that was seen. Ten were measured on (001), where the offset depends on the interface's make-up, and all were calculated on (110). Barriers for electrons missed by 0.34 on average, their changes were no better than predicting none, and the gaps weren't scored.", "properties": {"barrier for holes": {"bar": "missed, with values 0.38 eV off on average against a bar of 0.34, though its error in a change is 0.17 where predicting no change has 0.49", "least_change_taken_as_resolved": "0.65 eV"}}, "failed": {"barrier for electrons": "an error in a change of 0.34 eV, against a bar of 0.17 and 0.33 for predicting no change"}}, "limits": "The atoms are at rest and the interfaces abrupt. Each layer is taken as coherent and uniform, whether or not it could be grown so. This method's gaps are mostly too small, by up to about 0.3 eV in cubic III–V compounds, 0.5 in cubic II–VI ones and 0.9 in ZnO, so it can close a narrow gap that is really open. Real interfaces between families mix and dope each other, which is left out. Against the centre of the top levels in cells of 256 atoms, in r²SCAN without spin–orbit coupling, an alloy's valence edge was mostly within 0.04 eV, but up to 0.12 too low in alloys of very unlike anions, whose highest, partly localised level lay up to 0.18 above it. The small cell also mixes the valleys, so the conduction edge can lie 0.3 eV above the cell's lowest level, and is then uncertain by about 0.1.", "definition": "A barrier is the step in energy that a carrier meets in passing from the first layer into the second, as the mean of the superlattice's two interfaces. For electrons it is the second layer's conduction edge less the first's, and for holes the first layer's valence edge less the second's.", "barriers_eV": {"HSE06": {"electrons": 0.074, "holes": -1.002}, "HSE06 with spin–orbit coupling": {"electrons": 0.074, "holes": -1.012}}, "alignment_as_calculated": "of type II, with electrons in the first layer and holes in the second, whose edges lie 1.39 eV apart, though its smaller barrier is near enough to zero for the method's error to change the type", "first_layer": {"material": "ZnS0.375Se0.625", "cell": "one special quasirandom structure of 32 atoms", "unstrained_a_by_Vegards_law_A": 5.544, "mean_strain_in_plane_percent": 1.93, "strain_along_growth_axis_percent": -1.39, "mean_tensile_stress_in_plane_GPa": 2.6, "mean_bond_lengths_A": {"Zn–S": 2.365, "Zn–Se": 2.456}, "band_gap_eV": {"HSE06": 2.46, "HSE06 with spin–orbit coupling": 2.407}, "HSE06_valleys_above_conduction_edge_eV": {"Γ": [0.0], "L": [1.16, 1.17, 1.4, 1.4], "X": [1.38, 1.38, 1.37], "Δ": [1.5, 1.5, 1.49]}, "splitting_of_top_two_valence_bands_from_its_parents_under_this_strain_eV": 0.149, "small_cells_own_highest_level_above_the_valence_edge_eV": 0.006, "structure_before_relaxing": {"cell_A": [[7.992, 0.0, 0.0], [0.0, 11.302, 0.0], [0.0, 0.0, 7.751]], "symbols": ["Zn", "S", "Zn", "S", "Zn", "Se", "Zn", "S", "Zn", "Se", "Zn", "Se", "Zn", "Se", "Zn", "S", "Zn", "S", "Zn", "Se", "Zn", "Se", "Zn", "S", "Zn", "Se", "Zn", "Se", "Zn", "Se", "Zn", "Se"], "positions_A": [[0.0, 0.0, 0.969], [0.0, 1.413, 2.907], [1.998, 2.826, 2.907], [1.998, 4.238, 0.969], [0.0, 0.0, 4.844], [0.0, 1.413, 6.782], [1.998, 2.826, 6.782], [1.998, 4.238, 4.844], [0.0, 5.651, 0.969], [0.0, 7.064, 2.907], [1.998, 8.476, 2.907], [1.998, 9.889, 0.969], [0.0, 5.651, 4.844], [0.0, 7.064, 6.782], [1.998, 8.476, 6.782], [1.998, 9.889, 4.844], [3.996, 0.0, 0.969], [3.996, 1.413, 2.907], [5.994, 2.826, 2.907], [5.994, 4.238, 0.969], [3.996, 0.0, 4.844], [3.996, 1.413, 6.782], [5.994, 2.826, 6.782], [5.994, 4.238, 4.844], [3.996, 5.651, 0.969], [3.996, 7.064, 2.907], [5.994, 8.476, 2.907], [5.994, 9.889, 0.969], [3.996, 5.651, 4.844], [3.996, 7.064, 6.782], [5.994, 8.476, 6.782], [5.994, 9.889, 4.844]]}, "structure_after_relaxing": {"cell_A": [[7.992, 0.0, 0.0], [0.0, 11.302, 0.0], [0.0, 0.0, 7.731]], "symbols": ["Zn", "S", "Zn", "S", "Zn", "Se", "Zn", "S", "Zn", "Se", "Zn", "Se", "Zn", "Se", "Zn", "S", "Zn", "S", "Zn", "Se", "Zn", "Se", "Zn", "S", "Zn", "Se", "Zn", "Se", "Zn", "Se", "Zn", "Se"], "positions_A": [[0.004, 0.076, 1.035], [0.02, 1.467, 2.923], [1.998, 2.81, 2.907], [1.998, 4.21, 0.992], [0.072, 0.006, 4.768], [0.021, 1.459, 6.745], [1.998, 2.915, 6.762], [1.998, 4.218, 4.809], [0.074, 5.576, 0.975], [0.021, 7.044, 2.92], [1.998, 8.502, 2.965], [1.998, 9.937, 0.98], [0.002, 5.513, 4.824], [0.021, 7.041, 6.746], [1.998, 8.524, 6.693], [1.998, 9.939, 4.813], [3.992, 0.076, 1.035], [3.976, 1.467, 2.923], [5.994, 2.747, 2.962], [5.994, 4.22, 0.987], [3.924, 0.006, 4.768], [3.975, 1.459, 6.745], [5.994, 2.848, 6.693], [5.994, 4.218, 4.803], [3.922, 5.576, 0.975], [3.974, 7.044, 2.92], [5.994, 8.433, 2.902], [5.994, 9.942, 0.983], [3.994, 5.513, 4.824], [3.975, 7.041, 6.746], [5.994, 8.457, 6.763], [5.994, 9.944, 4.817]]}}, "second_layer": {"material": "GaAs0.75P0.25", "cell": "one special quasirandom structure of 32 atoms", "unstrained_a_by_Vegards_law_A": 5.597, "mean_strain_in_plane_percent": 0.96, "strain_along_growth_axis_percent": -0.55, "mean_tensile_stress_in_plane_GPa": 1.7, "mean_bond_lengths_A": {"Ga–As": 2.451, "Ga–P": 2.386}, "band_gap_eV": {"HSE06": 1.533, "HSE06 with spin–orbit coupling": 1.468}, "HSE06_valleys_above_conduction_edge_eV": {"Γ": [0.0], "L": [0.19, 0.19, 0.34, 0.34], "Δ": [0.45, 0.45, 0.47], "X": [0.48, 0.48, 0.47]}, "splitting_of_top_two_valence_bands_from_its_parents_under_this_strain_eV": 0.076, "small_cells_own_highest_level_above_the_valence_edge_eV": 0.005, "structure_before_relaxing": {"cell_A": [[7.992, 0.0, 0.0], [0.0, 11.302, 0.0], [0.0, 0.0, 7.87]], "symbols": ["Ga", "As", "Ga", "As", "Ga", "As", "Ga", "As", "Ga", "As", "Ga", "As", "Ga", "P", "Ga", "As", "Ga", "As", "Ga", "As", "Ga", "P", "Ga", "P", "Ga", "As", "Ga", "As", "Ga", "P", "Ga", "As"], "positions_A": [[0.0, 0.0, 0.984], [0.0, 1.413, 2.951], [1.998, 2.826, 2.951], [1.998, 4.238, 0.984], [0.0, 0.0, 4.919], [0.0, 1.413, 6.886], [1.998, 2.826, 6.886], [1.998, 4.238, 4.919], [0.0, 5.651, 0.984], [0.0, 7.064, 2.951], [1.998, 8.476, 2.951], [1.998, 9.889, 0.984], [0.0, 5.651, 4.919], [0.0, 7.064, 6.886], [1.998, 8.476, 6.886], [1.998, 9.889, 4.919], [3.996, 0.0, 0.984], [3.996, 1.413, 2.951], [5.994, 2.826, 2.951], [5.994, 4.238, 0.984], [3.996, 0.0, 4.919], [3.996, 1.413, 6.886], [5.994, 2.826, 6.886], [5.994, 4.238, 4.919], [3.996, 5.651, 0.984], [3.996, 7.064, 2.951], [5.994, 8.476, 2.951], [5.994, 9.889, 0.984], [3.996, 5.651, 4.919], [3.996, 7.064, 6.886], [5.994, 8.476, 6.886], [5.994, 9.889, 4.919]]}, "structure_after_relaxing": {"cell_A": [[7.992, 0.0, 0.0], [0.0, 11.302, 0.0], [0.0, 0.0, 7.872]], "symbols": ["Ga", "As", "Ga", "As", "Ga", "As", "Ga", "As", "Ga", "As", "Ga", "As", "Ga", "P", "Ga", "As", "Ga", "As", "Ga", "As", "Ga", "P", "Ga", "P", "Ga", "As", "Ga", "As", "Ga", "P", "Ga", "As"], "positions_A": [[-0.007, -0.007, 0.974], [-0.008, 1.43, 2.96], [2.0, 2.844, 2.954], [2.005, 4.257, 0.961], [0.001, -0.018, 4.931], [-0.006, 1.434, 6.881], [2.046, 2.786, 6.885], [2.005, 4.258, 4.942], [-0.003, 5.672, 0.93], [-0.008, 7.056, 2.96], [2.005, 8.471, 2.959], [2.006, 9.882, 0.96], [-0.047, 5.633, 4.974], [-0.008, 7.055, 6.879], [1.998, 8.387, 6.879], [2.007, 9.883, 4.943], [4.003, 0.03, 0.931], [4.003, 1.43, 2.958], [5.991, 2.88, 2.999], [5.987, 4.255, 0.965], [3.996, 0.022, 4.971], [4.004, 1.43, 6.88], [5.949, 2.823, 6.847], [5.985, 4.254, 4.945], [3.999, 5.681, 0.938], [4.003, 7.057, 2.96], [5.986, 8.483, 2.951], [5.986, 9.883, 0.959], [4.041, 5.643, 4.966], [4.004, 7.055, 6.88], [5.994, 8.396, 6.887], [5.986, 9.883, 4.943]]}}, "superlattice_before_relaxing": {"cell_A": [[7.992, 0.0, 0.0], [0.0, 11.302, 0.0], [0.0, 0.0, 31.207]], "symbols": ["Zn", "S", "Zn", "S", "Zn", "Se", "Zn", "S", "Zn", "Se", "Zn", "Se", "Zn", "Se", "Zn", "S", "Zn", "S", "Zn", "Se", "Zn", "Se", "Zn", "S", "Zn", "Se", "Zn", "Se", "Zn", "Se", "Zn", "Se", "Zn", "S", "Zn", "S", "Zn", "Se", "Zn", "S", "Zn", "Se", "Zn", "Se", "Zn", "Se", "Zn", "S", "Zn", "S", "Zn", "Se", "Zn", "Se", "Zn", "S", "Zn", "Se", "Zn", "Se", "Zn", "Se", "Zn", "Se", "Ga", "As", "Ga", "As", "Ga", "As", "Ga", "As", "Ga", "As", "Ga", "As", "Ga", "P", "Ga", "As", "Ga", "As", "Ga", "As", "Ga", "P", "Ga", "P", "Ga", "As", "Ga", "As", "Ga", "P", "Ga", "As", "Ga", "As", "Ga", "As", "Ga", "As", "Ga", "As", "Ga", "As", "Ga", "As", "Ga", "P", "Ga", "As", "Ga", "As", "Ga", "As", "Ga", "P", "Ga", "P", "Ga", "As", "Ga", "As", "Ga", "P", "Ga", "As"], "positions_A": [[0.004, 0.076, 1.035], [0.02, 1.467, 2.923], [1.998, 2.81, 2.907], [1.998, 4.21, 0.992], [0.072, 0.006, 4.768], [0.021, 1.459, 6.745], [1.998, 2.915, 6.762], [1.998, 4.218, 4.809], [0.074, 5.576, 0.975], [0.021, 7.044, 2.92], [1.998, 8.502, 2.965], [1.998, 9.937, 0.98], [0.002, 5.513, 4.824], [0.021, 7.041, 6.746], [1.998, 8.524, 6.693], [1.998, 9.939, 4.813], [3.992, 0.076, 1.035], [3.976, 1.467, 2.923], [5.994, 2.747, 2.962], [5.994, 4.22, 0.987], [3.924, 0.006, 4.768], [3.975, 1.459, 6.745], [5.994, 2.848, 6.693], [5.994, 4.218, 4.803], [3.922, 5.576, 0.975], [3.974, 7.044, 2.92], [5.994, 8.433, 2.902], [5.994, 9.942, 0.983], [3.994, 5.513, 4.824], [3.975, 7.041, 6.746], [5.994, 8.457, 6.763], [5.994, 9.944, 4.817], [0.004, 0.076, 8.767], [0.02, 1.467, 10.654], [1.998, 2.81, 10.638], [1.998, 4.21, 8.723], [0.072, 0.006, 12.499], [0.021, 1.459, 14.477], [1.998, 2.915, 14.493], [1.998, 4.218, 12.541], [0.074, 5.576, 8.707], [0.021, 7.044, 10.652], [1.998, 8.502, 10.697], [1.998, 9.937, 8.711], [0.002, 5.513, 12.556], [0.021, 7.041, 14.477], [1.998, 8.524, 14.425], [1.998, 9.939, 12.544], [3.992, 0.076, 8.767], [3.976, 1.467, 10.654], [5.994, 2.747, 10.693], [5.994, 4.22, 8.718], [3.924, 0.006, 12.499], [3.975, 1.459, 14.477], [5.994, 2.848, 14.425], [5.994, 4.218, 12.535], [3.922, 5.576, 8.707], [3.974, 7.044, 10.652], [5.994, 8.433, 10.633], [5.994, 9.942, 8.715], [3.994, 5.513, 12.556], [3.975, 7.041, 14.477], [5.994, 8.457, 14.495], [5.994, 9.944, 12.548], [7.985, 11.295, 16.437], [7.984, 1.43, 18.423], [2.0, 2.844, 18.417], [2.005, 4.257, 16.424], [0.001, 11.284, 20.394], [7.986, 1.434, 22.344], [2.046, 2.786, 22.347], [2.005, 4.258, 20.405], [7.989, 5.672, 16.392], [7.984, 7.056, 18.423], [2.005, 8.471, 18.422], [2.006, 9.882, 16.423], [7.944, 5.633, 20.437], [7.983, 7.055, 22.342], [1.998, 8.387, 22.342], [2.007, 9.883, 20.406], [4.003, 0.03, 16.394], [4.003, 1.43, 18.421], [5.991, 2.88, 18.462], [5.987, 4.255, 16.428], [3.996, 0.022, 20.434], [4.004, 1.43, 22.343], [5.949, 2.823, 22.31], [5.985, 4.254, 20.408], [3.999, 5.681, 16.401], [4.003, 7.057, 18.423], [5.986, 8.483, 18.414], [5.986, 9.883, 16.422], [4.041, 5.643, 20.429], [4.004, 7.055, 22.343], [5.994, 8.396, 22.35], [5.986, 9.883, 20.406], [7.985, 11.295, 24.309], [7.984, 1.43, 26.295], [2.0, 2.844, 26.289], [2.005, 4.257, 24.296], [0.001, 11.284, 28.266], [7.986, 1.434, 30.216], [2.046, 2.786, 30.219], [2.005, 4.258, 28.276], [7.989, 5.672, 24.264], [7.984, 7.056, 26.294], [2.005, 8.471, 26.294], [2.006, 9.882, 24.295], [7.944, 5.633, 28.308], [7.983, 7.055, 30.214], [1.998, 8.387, 30.214], [2.007, 9.883, 28.278], [4.003, 0.03, 24.266], [4.003, 1.43, 26.293], [5.991, 2.88, 26.334], [5.987, 4.255, 24.3], [3.996, 0.022, 28.306], [4.004, 1.43, 30.215], [5.949, 2.823, 30.181], [5.985, 4.254, 28.28], [3.999, 5.681, 24.273], [4.003, 7.057, 26.295], [5.986, 8.483, 26.286], [5.986, 9.883, 24.294], [4.041, 5.643, 28.301], [4.004, 7.055, 30.215], [5.994, 8.396, 30.222], [5.986, 9.883, 28.278]]}, "superlattice_after_relaxing": {"cell_A": [[7.992, 0.0, 0.0], [0.0, 11.302, 0.0], [0.0, 0.0, 31.207]], "symbols": ["Zn", "S", "Zn", "S", "Zn", "Se", "Zn", "S", "Zn", "Se", "Zn", "Se", "Zn", "Se", "Zn", "S", "Zn", "S", "Zn", "Se", "Zn", "Se", "Zn", "S", "Zn", "Se", "Zn", "Se", "Zn", "Se", "Zn", "Se", "Zn", "S", "Zn", "S", "Zn", "Se", "Zn", "S", "Zn", "Se", "Zn", "Se", "Zn", "Se", "Zn", "S", "Zn", "S", "Zn", "Se", "Zn", "Se", "Zn", "S", "Zn", "Se", "Zn", "Se", "Zn", "Se", "Zn", "Se", "Ga", "As", "Ga", "As", "Ga", "As", "Ga", "As", "Ga", "As", "Ga", "As", "Ga", "P", "Ga", "As", "Ga", "As", "Ga", "As", "Ga", "P", "Ga", "P", "Ga", "As", "Ga", "As", "Ga", "P", "Ga", "As", "Ga", "As", "Ga", "As", "Ga", "As", "Ga", "As", "Ga", "As", "Ga", "As", "Ga", "P", "Ga", "As", "Ga", "As", "Ga", "As", "Ga", "P", "Ga", "P", "Ga", "As", "Ga", "As", "Ga", "P", "Ga", "As"], "positions_A": [[-0.004, 0.037, 0.991], [0.023, 1.389, 2.923], [2.001, 2.736, 2.888], [2.006, 4.171, 0.976], [0.074, -0.068, 4.765], [0.024, 1.379, 6.739], [2.003, 2.828, 6.735], [2.0, 4.137, 4.789], [0.075, 5.601, 0.832], [0.026, 6.956, 2.89], [2.005, 8.412, 2.967], [2.012, 9.873, 0.985], [0.004, 5.433, 4.798], [0.024, 6.96, 6.724], [2.003, 8.44, 6.676], [2.0, 9.863, 4.8], [3.998, 0.104, 0.903], [3.974, 1.385, 2.895], [5.992, 2.663, 2.937], [5.984, 4.196, 0.981], [3.928, -0.069, 4.745], [3.981, 1.377, 6.726], [5.998, 2.768, 6.677], [5.997, 4.133, 4.78], [3.919, 5.614, 0.841], [3.973, 6.951, 2.903], [5.99, 8.336, 2.895], [5.977, 9.872, 0.983], [3.997, 5.427, 4.807], [3.98, 6.96, 6.727], [5.998, 8.376, 6.734], [5.997, 9.867, 4.791], [0.007, -0.012, 8.751], [0.022, 1.393, 10.63], [1.999, 2.733, 10.597], [2.0, 4.134, 8.688], [0.068, -0.079, 12.46], [0.008, 1.392, 14.439], [1.993, 2.867, 14.466], [1.997, 4.135, 12.49], [0.077, 5.5, 8.691], [0.022, 6.958, 10.646], [2.0, 8.415, 10.669], [2.002, 9.853, 8.691], [-0.002, 5.421, 12.553], [0.01, 7.015, 14.448], [1.996, 8.527, 14.455], [1.999, 9.867, 12.505], [3.997, -0.01, 8.746], [3.977, 1.393, 10.629], [5.995, 2.672, 10.667], [5.995, 4.145, 8.697], [3.928, -0.075, 12.465], [3.984, 1.394, 14.451], [5.994, 2.85, 14.489], [5.993, 4.129, 12.521], [3.922, 5.499, 8.693], [3.976, 6.957, 10.646], [5.994, 8.347, 10.603], [5.997, 9.856, 8.687], [3.996, 5.42, 12.552], [3.982, 7.013, 14.445], [5.991, 8.465, 14.508], [5.993, 9.872, 12.5], [7.987, 11.333, 16.511], [7.979, 1.518, 18.444], [1.998, 2.92, 18.428], [1.994, 4.287, 16.415], [-0.001, 11.355, 20.407], [7.986, 1.51, 22.357], [2.046, 2.864, 22.37], [2.006, 4.333, 20.424], [7.993, 5.673, 16.532], [7.982, 7.146, 18.467], [2.0, 8.557, 18.426], [1.995, 9.939, 16.418], [7.946, 5.706, 20.465], [7.984, 7.129, 22.365], [1.996, 8.461, 22.363], [2.007, 9.954, 20.424], [3.997, 0.024, 16.524], [4.005, 1.516, 18.461], [5.99, 2.969, 18.483], [5.994, 4.287, 16.433], [3.995, 0.094, 20.462], [4.005, 1.506, 22.366], [5.95, 2.9, 22.332], [5.983, 4.333, 20.435], [3.992, 5.666, 16.525], [4.004, 7.147, 18.45], [5.99, 8.574, 18.424], [5.994, 9.938, 16.417], [4.039, 5.726, 20.453], [4.002, 7.131, 22.365], [5.993, 8.469, 22.375], [5.983, 9.954, 20.432], [7.985, 11.378, 24.328], [7.981, 1.502, 26.321], [1.998, 2.915, 26.332], [2.004, 4.326, 24.329], [0.001, 11.376, 28.311], [7.983, 1.489, 30.277], [2.034, 2.831, 30.22], [2.002, 4.35, 28.315], [7.99, 5.744, 24.283], [7.983, 7.14, 26.299], [2.004, 8.555, 26.314], [2.004, 9.962, 24.313], [7.945, 5.728, 28.309], [7.991, 7.086, 30.239], [1.997, 8.399, 30.177], [2.004, 9.965, 28.306], [4.001, 0.108, 24.287], [4.003, 1.502, 26.314], [5.991, 2.954, 26.354], [5.987, 4.329, 24.322], [3.992, 0.105, 28.335], [3.998, 1.502, 30.241], [5.951, 2.845, 30.125], [5.985, 4.345, 28.289], [3.996, 5.753, 24.29], [4.004, 7.141, 26.3], [5.988, 8.569, 26.311], [5.986, 9.965, 24.316], [4.039, 5.736, 28.303], [3.995, 7.086, 30.238], [5.992, 8.401, 30.197], [5.986, 9.963, 28.316]]}, "run_times": ["r²SCAN+rVV10 relaxation of a strained layer in VASP, 2 runs (32 atoms): 991 to 1,696 s each on 16 vCPUs (AMD EPYC).", "r²SCAN and HSE06 levels of a strained layer in VASP, 2 runs (32 atoms): 1,533 to 1,716 s each on 16 vCPUs (AMD EPYC, Intel Xeon).", "r²SCAN levels of a strained layer, without and with spin–orbit coupling, in VASP, 2 runs (32 atoms): 657 to 709 s each on 16 vCPUs (AMD EPYC).", "r²SCAN relaxation of the superlattice in VASP (128 atoms): 4,594 s on 60 vCPUs (AMD EPYC)."]}